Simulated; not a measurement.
{"formula": "Ba4Ru3O10", "space_group": "Cmce", "property": "pair of antisites", "of": {"defect": "Ba and Ru on each other's sites", "ends_as": "another defect, in which an exchanged atom lies far from the site that it was given", "charge": 0}, "method": {"name": "r²SCAN supercell, relaxed in a fixed cell", "program": "dft", "known_error": "It wasn't checked against measurement; in seven tests a larger cell changed it by up to 0.34 eV, and may change it by more where the two atoms aren't neighbours or leave their sites."}, "notes": ["Two nearby atoms of unlike elements, from among Ba and Ru, were exchanged in an antiferromagnetic supercell of 102 atoms that repeats every 10.9 Å, and all atoms were relaxed in the fixed cell.", "Only the neutral defect was calculated, though in a crystal with a gap a charged one may cost less.", "An element's sites are numbered in the order in which the structure lists them.", "The remaining notes are on the crystal's structure and ground state.", "r²SCAN can choose the wrong magnetic order, or give one to a crystal that really has none."], "caution": "Some of these results are doubtful; see the notes after them.", "structure": {"cell": {"a": 5.78, "b": 13.27, "c": 13.106}, "sites": [["Ba", "8f", 0, 0.0352, 0.3619], ["Ba", "8f", 0, 0.2385, 0.1112], ["Ru", "4a", 0, 0, 0], ["Ru", "8f", 0, 0.124, 0.8509], ["O", "8e", 0.25, 0.3777, 0.25], ["O", "8f", 0, 0.0338, 0.1533], ["O", "8f", 0, 0.2319, 0.3535], ["O", "16g", 0.2295, 0.1115, 0.9638]], "relaxed_in": "r²SCAN", "starting_structure": "a calculated one from the Materials Project"}, "values": {"energy_to_exchange_two_nearby_atoms_eV": 4.99}, "ground_state": {"method": "r²SCAN", "program": "dft", "energy_above_hull_meV_per_atom": 0, "magnetic_order": "antiferromagnetic"}, "notes_on_the_results": {"notes": ["The cheapest pair that stays exchanged is Ba2–Ru2 (3.63 Å), whose exchange takes 4.99 eV.", "The exchanged Ru ends 1.2 Å and the exchanged Ba ends 1.1 Å from the site that it was given, so the energy is that of what the swap turns into, and not of a plain pair of antisites. The distances that shorten by 0.4 Å or more, to under 3.6 Å, are 1 O–Ru from 3.18 to 1.78 Å, 1 Ru–Ru from 3.74 to 2.81 Å, 2 Ba–Ru from 4.12 to 3.51 Å, 1 O–Ru from 3.40 to 2.12 Å, 2 O–Ru from 2.89 to 2.12 Å, 2 O–Ru from 2.72 to 2.17 Å and 12 more, which may include new bonds. Besides, 1 Ru, 1 Ba and 1 O move by 1.1 to 2.6 Å.", "The exchanged atoms' moments: Ru +0.8 μB, against +1.1 on its own site. Each is counted in a sphere whose size follows the atom's shortest bond, so part of a change can come from that. The crystal's gap in r²SCAN is 0.44 eV, and the swap leaves no level deep in it, and no free electrons or holes. Its empty levels lie down to about 0.1 eV under the conduction band.", "Relaxed again without the swap, the supercell stays 0.19 eV above the undistorted crystal, so the swap is set against the undistorted one, with only 0.05 eV taken off for that. A learned potential (PET-OMat) gave DFT its first guesses, and found no other low minimum by pushing the atoms around this pair, leaving aside any in which it goes back. Also relaxed: Ba1–Ru1 (4.77 Å) from a pushed guess, 2.65 eV higher; Ba1–Ru1 (4.77 Å) from its first guess, 3.71 eV higher. Ba1–Ru1 (3.44 Å) doesn't count, since on relaxing one of the two atoms goes back to its own site. Further pairs were relaxed only with that potential, which puts Ba2–Ru2 (3.45 Å), Ba1–Ru2 (3.58 Å), Ba2–Ru1 (3.48 Å) and 2 more higher, though it can misrank them.", "The remaining notes are on the crystal's structure and ground state.", "Without a U, the gap in r²SCAN of a compound with moments on an open d shell can be several times too narrow.", "The ground state leaves out spin–orbit coupling, which is strong on Ru, and can change or remove the moments, and with them the order and any gap."]}, "run_times": {"this_property": ["The learned potential PET-OMat, relaxations of a supercell with an antisite pair, 2 runs (102 atoms): 80 s (1 defect position) and 2.7 min (7 defect positions) on 16 vCPUs (AMD EPYC).", "r²SCAN relaxation in a fixed cell, 6 runs (102 atoms, 8 k-points, spin-polarised): from 3.6 min (7 steps) to 11 min (20 steps) on 16 vCPUs (AMD EPYC), summing to 34 min.", "r²SCAN single point, 10 runs (spin-polarised): from 40 s (34 atoms, 24 k-points) to 7.6 min (102 atoms, 32 k-points) on 16 vCPUs, summing to 30 min.", "Together these used 18 vCPU-hours.", "Its runs, timed or not, include those on the perfect crystal."]}}